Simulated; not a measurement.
{"formula": "TaV2Te6", "space_group": "C2/m", "property": "magnetic ground state among collinear orders", "method": {"name": "r²SCAN+rVV10", "program": "dft", "known_error": "On metals of V to Ni other than oxides and halides in our tests, it told rightly whether a magnet has a net moment or is an antiferromagnet in 82 of 96, made strong magnets' net moments 14% too large on average, and gave moments to 13 of 22 that have no magnetic order. Its competing phases and elements may have used one too. Put on one zero, their energies agreed within 0.13 meV per atom in nine of ten, but about one magnetic run in fifty ended in another state."}, "notes": ["The moments are spins alone, and a site's is that within a sphere whose radius is about 0.4 of its atom's shortest bond.", "A label such as Te1 counts that element's sites, in the structure's order.", "The values with spin–orbit coupling rest on a further run, with no atom moved and the spins started along c. All the others leave it out.", "r²SCAN+rVV10 can give a metal moments that are too large, or that the real one lacks, and can choose the wrong order."], "caution": "Some of these results are doubtful; see the notes after them.", "structure": {"cell": {"a": 14.685, "b": 3.653, "c": 9.296, "beta": 108.41}, "sites": [["Ta", "2a", 0, 0, 0], ["V", "4i", 0.3485, 0, 0.6849], ["Te", "4i", 0.0153, 0, 0.3081], ["Te", "4i", 0.2984, 0, 0.3727], ["Te", "4i", 0.3539, 0, 0.978]], "relaxed_in": "r²SCAN+rVV10", "starting_structure": "a calculated one, made by putting other elements into a structure from the Materials Project or the Crystallography Open Database and relaxing it with the learned potential PET-OMat"}, "values": {"magnetic_order": "antiferromagnetic", "kind_of_order_is_decided_in_this_method": true, "net_moment_μB_per_formula_unit": 0.0, "site_moments_μB": {"V": [1.74, -1.74], "Te1": [0.09, -0.09], "Te2": [0.12, -0.12]}, "with_spin_orbit": {"sizes_of_spin_moments_μB": {"V": 1.75}}, "without_it_on_the_same_k_points": {"sizes_of_spin_moments_μB": {"V": 1.74}}, "list_of_orders": [{"order": "parallel spins", "energy_meV_per_magnetic_atom": 0}, {"order": "the ground state's order (spins opposed in none of the V–V pairs at 3.67 Å, none at 4.09 Å, all at 6.29 Å and none at 6.40 Å)", "energy_meV_per_magnetic_atom": 3.5}, {"order": "spins opposed in none of the V–V pairs at 3.67 Å, none at 4.09 Å, none at 6.29 Å and all at 6.40 Å", "energy_meV_per_magnetic_atom": 5.1}, {"order": "spins opposed in none of the V–V pairs at 3.67 Å, none at 4.09 Å, all at 6.29 Å and all at 6.40 Å", "energy_meV_per_magnetic_atom": 7.4}, {"order": "spins opposed in all of the V–V pairs at 3.67 Å, half at 4.09 Å, all at 6.29 Å and none at 6.40 Å", "energy_meV_per_magnetic_atom": 63}]}, "ground_state": {"method": "r²SCAN+rVV10", "program": "dft", "energy_above_hull_meV_per_atom": 59}, "notes_on_the_results": {"notes": ["By their coarse meshes of k-points, the list's energies can be several meV off.", "Spins are parallel out to 4.15 Å, and opposed in all of the V–V pairs at 6.14 Å and in none at 6.42 Å. The spins form (001) layers 3.3 to 5.6 Å apart, two up and two down.", "This is the lowest state found from 19 collinear starts. The list's distances and energies, per V, are from rougher runs with fewer k-points, on the structure relaxed from parallel spins. With the two compared states relaxed and with the full k-points, this state lies 4.1 meV per V below parallel spins. The list leaves out further states, from +40 up."]}}